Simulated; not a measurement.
{"formula": "C15H14O7", "space_group": "P2_1", "property": "Bader charges", "method": {"name": "r²SCAN+rVV10, with Bader's analysis of the density", "program": "our DFT code", "known_error": "In our tests on over 100 crystals, our DFT code's and VASP's mean charges of an element differed by 0.01 e in the median, and by about 0.3 e at most, in perchlorates, where our DFT code's match a calculation with all the electrons."}, "notes": ["Sites are numbered by element in the order of the structure's list, and are given only where an element's atoms differ by 0.05 e or more.", "A Bader charge is not an oxidation state: in a salt it's usually smaller, and in an alloy it also counts how the atoms share the space.", "Our own script averages the atoms' charges, and gives any maximum of the density on a bond between two like atoms of a non-metal or metalloid to those atoms.", "The remaining notes are on the crystal's structure and ground state.", "In a crystal of molecules, the gap in r²SCAN+rVV10 was typically 35 to 45% narrower than by G₀W₀ in our tests."], "structure": {"cell": {"a": 9.043, "b": 6.422, "c": 11.394, "beta": 95.44}, "sites": [["C", "2a", 0.0008, -0.019, 0.0992], ["C", "2a", 0.0488, 0.2996, 0.5383], ["C", "2a", 0.0744, 0.3047, 0.1819], ["C", "2a", 0.1675, 0.7255, 0.3707], ["C", "2a", 0.2048, 0.4383, 0.2098], ["C", "2a", 0.2393, 0.5974, 0.2857], ["C", "2a", 0.3033, 0.1637, 0.7822], ["C", "2a", 0.3423, 0.9777, 0.7121], ["C", "2a", 0.3504, 0.9068, 0.9191], ["C", "2a", 0.3581, 0.4275, 0.1678], ["C", "2a", 0.3788, 0.8067, 0.8047], ["C", "2a", 0.3988, 0.607, 0.2603], ["C", "2a", 0.4583, 0.246, 0.2121], ["C", "2a", 0.4642, 0.27, 0.347], ["C", "2a", 0.4868, 0, 0.6503], ["H", "2a", -0.0222, 0.314, 0.4561], ["H", "2a", 0.0436, 0.4259, 0.8209], ["H", "2a", 0.0759, 0.4532, 0.5746], ["H", "2a", 0.0546, 0.8559, 0.0553], ["H", "2a", 0.0901, 0.5487, 0.9585], ["H", "2a", 0.1497, 0.2144, 0.5251], ["H", "2a", 0.2487, 0.94, 0.6482], ["H", "2a", 0.3079, 0.6699, 0.7928], ["H", "2a", 0.3578, 0.2415, 0.3817], ["H", "2a", 0.3627, 0.4663, 0.075], ["H", "2a", 0.4249, 0.0955, 0.1746], ["H", "2a", 0.4353, 0.7563, 0.228], ["H", "2a", 0.4521, 0.6692, 0.6071], ["H", "2a", 0.4702, 0.0741, 0.5643], ["O", "2a", 0.0243, 0.6804, 0.3769], ["O", "2a", 0.0518, 0.8403, 0.796], ["O", "2a", 0.1157, 0.1327, 0.1272], ["O", "2a", 0.2351, 0.86, 0.4289], ["O", "2a", 0.2737, 0.3374, 0.7494], ["O", "2a", 0.3099, 0.1146, 0.9006], ["O", "2a", 0.3573, 0.835, 0.0163]], "relaxed_in": "r²SCAN+rVV10", "starting_structure": "a measured one from the Crystallography Open Database"}, "values": {"mean_charges_e": {"C": 0.49, "H": 0.07, "O": -1.18}, "charges_of_unlike_sites_e": {"C1": 0.42, "C2": 0.42, "C3": 1.64, "C4": 1.64, "C5": -0.02, "C6": -0.01, "C7": 1.59, "C8": 0.01, "C9": 1.57, "C10": 0.01, "C11": 0.0, "C12": 0.01, "C13": 0.03, "C14": -0.01, "C15": 0.03, "H1": 0.07, "H2": 0.09, "H3": 0.06, "H4": 0.06, "H5": 0.05, "H6": 0.07, "H7": 0.09, "H8": 0.13, "H9": 0.02, "H10": 0.07, "H11": 0.07, "H12": 0.06, "H13": 0.03, "H14": 0.05, "O1": -1.14, "O2": -1.22, "O3": -1.13, "O4": -1.21, "O5": -1.23, "O6": -1.11, "O7": -1.22}, "mean_basin_volumes_Å3": {"C": 7.6, "H": 6.4, "O": 16.7}}, "ground_state": {"method": "r²SCAN+rVV10", "program": "our DFT code", "energy_above_hull_meV_per_atom": 265, "magnetic_order": "none"}, "notes_on_the_results": {"notes": ["The basins leave out 3% of the cell, where the density is under 0.001 electrons per bohr³.", "The remaining notes are on the crystal's structure and ground state.", "Its volume ends 5% smaller than in the measured structure from which it began. The calculation leaves out thermal and zero-point expansion."]}, "run_times": {"this_property": ["Our DFT code, r²SCAN+rVV10 single point with Bader charges (72 atoms, 60 k-points): 58 s on 16 vCPUs (AMD EPYC)."]}}